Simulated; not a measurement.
{"formula": "Ba2Pd6GaGe", "space_group": "C2/m", "property": "electric field gradients and quadrupole couplings", "method": {"name": "r²SCAN", "program": "our DFT code", "known_error": "In our tests on 74 crystals, 83 quadrupole couplings of various elements lay typically 10% from the measured ones, and within 25% four times in five, though small ones can be far off."}, "notes": ["The gradients are for atoms at rest. Vzz is the tensor's principal value of largest size. A coupling is the size of eQVzz/h, for the isotope's tabulated quadrupole moment Q (Stone, IAEA, INDC(NDS)-0833, 2021). A site's number counts its element's sites in the structure's order."], "caution": "Some of these results are doubtful; see the notes after them.", "structure": {"cell": {"a": 12.297, "b": 5.741, "c": 8.146, "beta": 130.63}, "sites": [["Ba", "4i", 0.2541, 0, 0.8057], ["Pd", "4i", 0.249, 0, 0.3695], ["Pd", "8j", 0.0297, 0.2449, 0.2858], ["Ga", "2a", 0, 0, 0], ["Ge", "2d", 0, 0.5, 0.5]], "relaxed_in": "r²SCAN", "starting_structure": "a calculated one from the Alexandria database"}, "values": {"sites": {"Ba": {"Vzz_1e21_V_per_m2": 2.92, "asymmetry": 0.78, "isotope": "137Ba", "quadrupole_coupling_size_MHz": 16.7, "highest_NQR_line_MHz": 9.14}, "Pd1": {"Vzz_1e21_V_per_m2": -9.33, "asymmetry": 0.07, "isotope": "105Pd", "quadrupole_coupling_size_MHz": 149, "highest_NQR_line_MHz": 44.6}, "Pd2": {"Vzz_1e21_V_per_m2": -10.8, "asymmetry": 0.3, "isotope": "105Pd", "quadrupole_coupling_size_MHz": 172, "highest_NQR_line_MHz": 50.7}, "Ga": {"Vzz_1e21_V_per_m2": -13.4, "asymmetry": 0.15, "Vzz_axis": "at 38° to its shortest bond (to Pd)", "isotope": "69Ga", "quadrupole_coupling_size_MHz": 55.3, "highest_NQR_line_MHz": 27.7}, "Ge": {"Vzz_1e21_V_per_m2": -11.3, "asymmetry": 0.05, "isotope": "73Ge", "quadrupole_coupling_size_MHz": 53.4, "highest_NQR_line_MHz": 8.9}}}, "ground_state": {"method": "r²SCAN", "program": "our DFT code", "energy_above_hull_meV_per_atom": 33, "magnetic_order": "none"}, "notes_on_the_results": {"notes": ["By Löwdin's projections, Ga's p orbital along the axis of Vzz holds 0.97 electrons, and the two across it 0.65 each on average. These counts move charge from anions to cations, so they compare only between sites with like neighbours, and to about 0.03 electron. In our tests such counts followed large changes of a gradient, but not always those of about 10%.", "The gradient at Pd1 and Pd2 is what is left of large parts that cancel. In our repeats of gradients over 0.3 × 10²¹ V/m² that passed our other checks, our DFT code's and VASP's sizes differed by over a quarter at 3 of 36 sites of Pd and 12 of 55 of Pt.", "At Ba, Pd1, Pd2 and Ge, a coarser mesh of k-points may change the gradient by up to a quarter, or by 0.04 × 10²¹ V/m² where it is small."]}, "run_times": {"this_property": ["Our DFT code, r²SCAN single point with electric field gradients, 2 runs (10 atoms): 19 s (900 k-points) and 50 s (2,025 k-points) on 16 vCPUs (AMD EPYC).", "Our DFT code, r²SCAN single point (10 atoms, 486 k-points): 22 s on 16 vCPUs (AMD EPYC).", "Together these used 24 vCPU-minutes."]}}